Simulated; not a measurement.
{"material": "amorphous Hf₀.₉Si₀.₁O₂ on Si₃Ge", "family": "amorphous insulators on silicon, germanium and other cubic channels", "design": {"channel": "Si3Ge", "host": "Hf", "guest": "Si", "share": 0.1, "nitrogen": 0}, "what": "one periodic stack of amorphous Hf₀.₉Si₀.₁O₂ and Si₃Ge(001), with two interfaces", "formula": "Hf34Ge24O92Si68", "method": "A stack is periodic, with two abrupt interfaces on Si₃Ge(001), and has no native oxide, interlayer, hydrogen or fixed charge. The insulator has just enough extra anions to take the electrons of the faces' cut bonds. The channel is an unstrained, ordered cell of eight atoms, and not a random alloy. The insulator was melted and quenched between the faces by the learned potential PET-MAD, with every mass set to 25 u, under restraints that keep the channel whole, its back bonds free of anions, the anions apart and the film unpolarised. Then r²SCAN relaxed it for up to about eight steps at one k-point, with the channel's inner planes held, and lined up the two sides by the potentials at their atoms. The insulator's edges are medians over 6 cells of the glass alone, which PET-MAD quenched and r²SCAN relaxed. They are from PBE0 with 1/ε∞ of exact exchange, in one snapshot of PET-MAD's zero-point and 300 K vibrations. The channel's edges are HSE06's at r²SCAN's lattice, with the valence edge raised as spin–orbit coupling raises r²SCAN's. The code is our DFT code, but for the channel's lattice and spin–orbit shift and the glass's ε∞, which are VASP's.", "check_against_measurements": {"summary": "This method failed its check, against internal photoemission from one group on 12 channels and photoemission from seven groups on silicon. Between channels, a change in the insulator's conduction edge over the channel's valence edge was 0.68 eV off (root mean square), where 0.5 was allowed and predicting no change gives 0.70. A change of insulator was 0.69 eV off for electrons, against 0.64, and 0.87 for holes, against 0.92. Without silica, both were about twice as far off as predicting no change. Against internal photoemission, the conduction edges of insulators other than silica lay 0.5 eV too low on silicon, on average, and 0.5 eV too high on germanium. Barriers for holes were 0.7 eV too high on average, and Al₂O₃'s and HfO₂'s on silicon 0.9 to 2.3 eV too high. Nine of the alloy channels weren't compared, SiGe among them. The channel's gap, which the barrier for electrons subtracts, is unchecked, as are the density, the permittivity and the bonds.", "properties": {}}, "caveats": ["The potential feels no long-range field, and it sets where the ions near the interface end up, and so the interface's dipole. Melting eight pairs again in r²SCAN moved their mean barriers by up to 0.7 eV, and the standard errors leave that out.", "A stack has a gap if r²SCAN gives it over 0.3 eV at its one k-point. The others are averaged in, and the mean is unsound if they are the majority.", "By our own rule, a cell is partly crystallised if its cations' strongest Bragg peak is over half a perfect crystal's. Glassy ones have 0.15 to 0.4 of it, and some lie between.", "The hybrid's gaps of these glasses can miss those of real films by about 2 eV either way. Silica's is 9.9 eV against a measured 8.9 (Afanas'ev and Stesmans, 2000)."], "against_photoemission": "This very pair wasn't compared. In the check's Hf₀.₉Si₀.₁O₂ on Si, the insulator's conduction edge over the channel's valence edge is 0.25 eV below one group's measured value, and the barrier for holes is 0.63 eV above one group's measured value. This design may miss by another amount.", "this_stack": {"electron_barrier_ev": 2.121, "hole_barrier_ev": 3.445, "r2scan_gap_at_one_k_point_ev": 1.011}, "mean_of_all_stacks": {"electron_barrier_ev": 2.022, "hole_barrier_ev": 3.543, "percent_with_a_gap": 90.0}, "partly_crystallised": false, "strongest_bragg_peak_of_the_cations": 0.271, "mean_atom_of_the_channel_faces": {"bonds_to_insulator_anions": 2.0, "bonds_to_insulator_cations": 0.0, "bonds_along_the_face": 0.0, "share_with_under_four_bonds": 0.0}, "largest_force_left_ev_angstrom": 0.064, "quench_ps": 13.8, "structure_from_learned_potential": {"lattice_angstrom": [[10.99, 0.0, 0.0], [0.0, 10.99, 0.0], [0.0, 0.0, 31.228]], "sites_fractional": [["Si", 0.0127, 0.0441, 0.444], ["Si", 0.2418, 0.2243, 0.4491], ["Si", 0.9893, 0.4915, 0.4431], ["Si", 0.2684, 0.7628, 0.4368], ["Si", 0.4779, 0.964, 0.4474], ["Si", 0.7574, 0.3143, 0.4479], ["Si", 0.5109, 0.529, 0.4345], ["Si", 0.7366, 0.7146, 0.4369], ["Ge", 0.1355, 0.3733, 0.403], ["Si", 0.3794, 0.1187, 0.4027], ["Ge", 0.1159, 0.8831, 0.4009], ["Si", 0.3778, 0.6372, 0.3908], ["Ge", 0.6177, 0.3801, 0.3944], ["Si", 0.8657, 0.1475, 0.403], ["Ge", 0.6251, 0.8707, 0.3999], ["Si", 0.8838, 0.6219, 0.3942], ["Si", 0.0006, 0.2548, 0.3552], ["Ge", 0.2512, 0.0013, 0.3541], ["Si", 0.0023, 0.7541, 0.3527], ["Ge", 0.2506, 0.4989, 0.3529], ["Si", 0.4967, 0.2434, 0.354], ["Ge", 0.7534, 0.0065, 0.356], ["Si", 0.5057, 0.7561, 0.3499], ["Ge", 0.7527, 0.5009, 0.3502], ["Si", 0.1236, 0.1264, 0.3079], ["Si", 0.3764, 0.3736, 0.3079], ["Si", 0.1236, 0.6264, 0.3079], ["Si", 0.3764, 0.8736, 0.3079], ["Si", 0.6236, 0.1264, 0.3079], ["Si", 0.8764, 0.3736, 0.3079], ["Si", 0.6236, 0.6264, 0.3079], ["Si", 0.8764, 0.8736, 0.3079], ["Si", 0.9986, 0.0014, 0.2649], ["Si", 0.2514, 0.2486, 0.2649], ["Si", 0.9986, 0.5014, 0.2649], ["Si", 0.2514, 0.7486, 0.2649], ["Si", 0.4986, 0.0014, 0.2649], ["Si", 0.7514, 0.2486, 0.2649], ["Si", 0.4986, 0.5014, 0.2649], ["Si", 0.7514, 0.7486, 0.2649], ["Ge", 0.1236, 0.3736, 0.2209], ["Si", 0.3764, 0.1264, 0.2209], ["Ge", 0.1236, 0.8736, 0.2209], ["Si", 0.3764, 0.6264, 0.2209], ["Ge", 0.6236, 0.3736, 0.2209], ["Si", 0.8764, 0.1264, 0.2209], ["Ge", 0.6236, 0.8736, 0.2209], ["Si", 0.8764, 0.6264, 0.2209], ["Si", 0.9986, 0.2486, 0.176], ["Ge", 0.2514, 0.0014, 0.176], ["Si", 0.9986, 0.7486, 0.176], ["Ge", 0.2514, 0.5014, 0.176], ["Si", 0.4986, 0.2486, 0.176], ["Ge", 0.7514, 0.0014, 0.176], ["Si", 0.4986, 0.7486, 0.176], ["Ge", 0.7514, 0.5014, 0.176], ["Si", 0.1236, 0.1264, 0.132], ["Si", 0.3764, 0.3736, 0.132], ["Si", 0.1236, 0.6264, 0.132], ["Si", 0.3764, 0.8736, 0.132], ["Si", 0.6236, 0.1264, 0.132], ["Si", 0.8764, 0.3736, 0.132], ["Si", 0.6236, 0.6264, 0.132], ["Si", 0.8764, 0.8736, 0.132], ["Si", 0.9952, 0.0026, 0.0859], ["Si", 0.2426, 0.255, 0.0926], ["Si", 0.9989, 0.4985, 0.0877], ["Si", 0.2523, 0.7479, 0.0874], ["Si", 0.4985, 0.0006, 0.0906], ["Si", 0.7573, 0.2461, 0.0883], ["Si", 0.4976, 0.5047, 0.0876], ["Si", 0.7542, 0.75, 0.0874], ["Ge", 0.1176, 0.3631, 0.0442], ["Si", 0.3763, 0.1389, 0.0538], ["Ge", 0.1217, 0.868, 0.0431], ["Si", 0.3756, 0.6308, 0.0406], ["Ge", 0.6278, 0.3697, 0.0476], ["Si", 0.8726, 0.1287, 0.039], ["Ge", 0.615, 0.8725, 0.046], ["Si", 0.8875, 0.6295, 0.0423], ["Si", 0.0243, 0.219, 0.9937], ["Ge", 0.2531, 0.0194, 0.0079], ["Si", 0.0325, 0.7223, 0.9946], ["Ge", 0.2617, 0.4779, 0.0009], ["Si", 0.4769, 0.2702, 0.0077], ["Ge", 0.735, 0.9954, 0.9979], ["Si", 0.5219, 0.7368, 0.9962], ["Ge", 0.7333, 0.5184, 0.0042], ["O", 0.518, 0.8761, 0.5878], ["Hf", 0.4978, 0.6801, 0.7706], ["Hf", 0.1496, 0.8247, 0.5987], ["O", 0.2297, 0.6808, 0.4768], ["Hf", 0.2289, 0.4988, 0.7354], ["Hf", 0.1405, 0.0227, 0.9168], ["O", 0.5672, 0.6945, 0.5354], ["O", 0.7878, 0.8587, 0.5679], ["O", 0.7986, 0.6515, 0.6333], ["Hf", 0.3913, 0.5361, 0.8601], ["Si", 0.6941, 0.4826, 0.905], ["O", 0.1137, 0.509, 0.7902], ["O", 0.2433, 0.6858, 0.7477], ["O", 0.6528, 0.4506, 0.6423], ["O", 0.2672, 0.3886, 0.8672], ["O", 0.9712, 0.7057, 0.8383], ["O", 0.7911, 0.5326, 0.8705], ["O", 0.5097, 0.4159, 0.56], ["O", 0.7683, 0.8005, 0.908], ["Hf", 0.4912, 0.0421, 0.9283], ["Hf", 0.0303, 0.0516, 0.6641], ["O", 0.0798, 0.9864, 0.6074], ["Hf", 0.7557, 0.46, 0.7546], ["Hf", 0.4671, 0.8533, 0.6532], ["O", 0.8642, 0.9344, 0.8002], ["O", 0.1104, 0.586, 0.6897], ["O", 0.4919, 0.1871, 0.797], ["O", 0.7655, 0.486, 0.9504], ["O", 0.0502, 0.7929, 0.5396], ["O", 0.3945, 0.5274, 0.7798], ["Si", 0.7676, 0.5072, 0.6181], ["O", 0.274, 0.7947, 0.6518], ["O", 0.2743, 0.3111, 0.7817], ["O", 0.3321, 0.602, 0.9161], ["Hf", 0.0675, 0.3067, 0.7822], ["O", 0.0087, 0.3435, 0.8446], ["Hf", 0.1158, 0.699, 0.7982], ["O", 0.4707, 0.3743, 0.8354], ["O", 0.8862, 0.3864, 0.4494], ["O", 0.9977, 0.2667, 0.9459], ["Hf", 0.8959, 0.8596, 0.5199], ["O", 0.9436, 0.0045, 0.4876], ["O", 0.3659, 0.4405, 0.6965], ["O", 0.3815, 0.0133, 0.6431], ["Hf", 0.1752, 0.6789, 0.9111], ["O", 0.1536, 0.6482, 0.9784], ["O", 0.0676, 0.5352, 0.8949], ["Hf", 0.5119, 0.5359, 0.6717], ["O", 0.3987, 0.3868, 0.9954], ["O", 0.4601, 0.487, 0.4807], ["O", 0.5193, 0.67, 0.6277], ["O", 0.6358, 0.6086, 0.4531], ["O", 0.4749, 0.9115, 0.8787], ["O", 0.6646, 0.3348, 0.7901], ["O", 0.5855, 0.4573, 0.7258], ["Si", 0.7255, 0.9739, 0.814], ["Hf", 0.3484, 0.3497, 0.5486], ["O", 0.853, 0.8917, 0.9817], ["Hf", 0.4686, 0.349, 0.7623], ["O", 0.1667, 0.1643, 0.6707], ["O", 0.0886, 0.6393, 0.5954], ["O", 0.4718, 0.166, 0.8814], ["O", 0.6659, 0.343, 0.8944], ["Hf", 0.9487, 0.5188, 0.8454], ["Hf", 0.1194, 0.3519, 0.9041], ["O", 0.6523, 0.0087, 0.7692], ["O", 0.8786, 0.5578, 0.7868], ["O", 0.469, 0.7033, 0.84], ["Hf", 0.8187, 0.7347, 0.7909], ["O", 0.519, 0.9749, 0.4973], ["O", 0.1211, 0.1019, 0.9812], ["O", 0.1886, 0.1683, 0.884], ["O", 0.1292, 0.1286, 0.4578], ["Hf", 0.463, 0.0364, 0.7603], ["O", 0.5039, 0.1806, 0.9693], ["Hf", 0.3349, 0.2258, 0.8397], ["O", 0.6636, 0.6184, 0.7846], ["Hf", 0.3375, 0.1756, 0.6589], ["Hf", 0.3327, 0.8665, 0.8365], ["O", 0.8962, 0.9926, 0.7113], ["Hf", 0.0237, 0.9665, 0.7663], ["Hf", 0.1568, 0.7775, 0.7003], ["O", 0.4853, 0.6919, 0.7069], ["O", 0.2438, 0.675, 0.8455], ["O", 0.1341, 0.9551, 0.7134], ["O", 0.6218, 0.6307, 0.9938], ["O", 0.8055, 0.7582, 0.48], ["O", 0.6925, 0.3535, 0.4927], ["O", 0.4281, 0.8551, 0.7791], ["O", 0.3004, 0.2603, 0.4946], ["O", 0.0648, 0.1309, 0.7853], ["O", 0.575, 0.5732, 0.8968], ["Hf", 0.611, 0.5012, 0.5208], ["O", 0.8994, 0.321, 0.7516], ["O", 0.3721, 0.8555, 0.4593], ["Hf", 0.6671, 0.7471, 0.5939], ["O", 0.5121, 0.7993, 0.9492], ["O", 0.2855, 0.7881, 0.5565], ["O", 0.6837, 0.8351, 0.8294], ["O", 0.2082, 0.8653, 0.8945], ["O", 0.7317, 0.5484, 0.5692], ["O", 0.333, 0.0424, 0.8156], ["Si", 0.8842, 0.8587, 0.9318], ["Hf", 0.5936, 0.7668, 0.8888], ["O", 0.3385, 0.2677, 0.6046], ["O", 0.6667, 0.8604, 0.6502], ["O", 0.9996, 0.7712, 0.7531], ["O", 0.8475, 0.4975, 0.7005], ["O", 0.7484, 0.7828, 0.7355], ["O", 0.1587, 0.8791, 0.8045], ["O", 0.5268, 0.9509, 0.7062], ["O", 0.201, 0.4151, 0.9536], ["O", 0.9677, 0.9678, 0.9114], ["O", 0.9919, 0.7545, 0.9436], ["O", 0.1107, 0.3619, 0.7192], ["Hf", 0.9501, 0.3501, 0.6883], ["O", 0.4281, 0.1903, 0.7192], ["Hf", 0.6192, 0.2452, 0.8449], ["Hf", 0.4495, 0.8307, 0.5326], ["Hf", 0.7202, 0.9291, 0.7062], ["O", 0.2391, 0.4857, 0.5486], ["O", 0.3137, 0.0075, 0.9534], ["O", 0.9046, 0.4461, 0.625], ["O", 0.7098, 0.0847, 0.8464], ["Hf", 0.1434, 0.6225, 0.5279], ["O", 0.0212, 0.5452, 0.4902], ["Hf", 0.9815, 0.619, 0.6451], ["O", 0.6604, 0.0144, 0.9479], ["O", 0.9184, 0.1937, 0.662], ["O", 0.0239, 0.796, 0.6548]]}, "structure_after_r2scan": {"lattice_angstrom": [[10.99, 0.0, 0.0], [0.0, 10.99, 0.0], [0.0, 0.0, 31.228]], "sites_fractional": [["Si", 0.0088, 0.0399, 0.4424], ["Si", 0.2374, 0.2201, 0.4473], ["Si", 0.9851, 0.4887, 0.4412], ["Si", 0.2628, 0.7588, 0.4354], ["Si", 0.4731, 0.9592, 0.4467], ["Si", 0.7554, 0.3094, 0.4447], ["Si", 0.5091, 0.5286, 0.4315], ["Si", 0.7347, 0.7123, 0.4353], ["Ge", 0.1339, 0.3725, 0.4028], ["Si", 0.3781, 0.1165, 0.4028], ["Ge", 0.1111, 0.8798, 0.4008], ["Si", 0.3745, 0.6373, 0.3895], ["Ge", 0.6146, 0.3778, 0.3928], ["Si", 0.8643, 0.1449, 0.4019], ["Ge", 0.6229, 0.8698, 0.3999], ["Si", 0.882, 0.6209, 0.3934], ["Si", 0.9997, 0.2539, 0.3545], ["Ge", 0.2498, 0.9991, 0.354], ["Si", 0.0005, 0.7521, 0.3519], ["Ge", 0.2492, 0.4972, 0.3521], ["Si", 0.4941, 0.241, 0.353], ["Ge", 0.7523, 0.0049, 0.3553], ["Si", 0.5048, 0.7557, 0.3494], ["Ge", 0.7512, 0.4998, 0.3496], ["Si", 0.1236, 0.1264, 0.3079], ["Si", 0.3764, 0.3736, 0.3079], ["Si", 0.1236, 0.6264, 0.3079], ["Si", 0.3764, 0.8736, 0.3079], ["Si", 0.6236, 0.1264, 0.3079], ["Si", 0.8764, 0.3736, 0.3079], ["Si", 0.6236, 0.6264, 0.3079], ["Si", 0.8764, 0.8736, 0.3079], ["Si", 0.9986, 0.0014, 0.2649], ["Si", 0.2514, 0.2486, 0.2649], ["Si", 0.9986, 0.5014, 0.2649], ["Si", 0.2514, 0.7486, 0.2649], ["Si", 0.4986, 0.0014, 0.2649], ["Si", 0.7514, 0.2486, 0.2649], ["Si", 0.4986, 0.5014, 0.2649], ["Si", 0.7514, 0.7486, 0.2649], ["Ge", 0.1236, 0.3736, 0.2209], ["Si", 0.3764, 0.1264, 0.2209], ["Ge", 0.1236, 0.8736, 0.2209], ["Si", 0.3764, 0.6264, 0.2209], ["Ge", 0.6236, 0.3736, 0.2209], ["Si", 0.8764, 0.1264, 0.2209], ["Ge", 0.6236, 0.8736, 0.2209], ["Si", 0.8764, 0.6264, 0.2209], ["Si", 0.9986, 0.2486, 0.176], ["Ge", 0.2514, 0.0014, 0.176], ["Si", 0.9986, 0.7486, 0.176], ["Ge", 0.2514, 0.5014, 0.176], ["Si", 0.4986, 0.2486, 0.176], ["Ge", 0.7514, 0.0014, 0.176], ["Si", 0.4986, 0.7486, 0.176], ["Ge", 0.7514, 0.5014, 0.176], ["Si", 0.1236, 0.1264, 0.132], ["Si", 0.3764, 0.3736, 0.132], ["Si", 0.1236, 0.6264, 0.132], ["Si", 0.3764, 0.8736, 0.132], ["Si", 0.6236, 0.1264, 0.132], ["Si", 0.8764, 0.3736, 0.132], ["Si", 0.6236, 0.6264, 0.132], ["Si", 0.8764, 0.8736, 0.132], ["Si", 0.9954, 0.0026, 0.0858], ["Si", 0.2431, 0.2536, 0.0924], ["Si", 0.9999, 0.4972, 0.0874], ["Si", 0.2526, 0.7468, 0.0867], ["Si", 0.4989, 0.0002, 0.0906], ["Si", 0.7553, 0.2482, 0.0882], ["Si", 0.4974, 0.5044, 0.0874], ["Si", 0.7548, 0.7499, 0.0872], ["Ge", 0.1192, 0.3621, 0.0433], ["Si", 0.3777, 0.1387, 0.0534], ["Ge", 0.1216, 0.8694, 0.0423], ["Si", 0.3771, 0.6297, 0.0391], ["Ge", 0.626, 0.3708, 0.0463], ["Si", 0.8726, 0.1303, 0.039], ["Ge", 0.6162, 0.8735, 0.0454], ["Si", 0.8884, 0.6283, 0.0415], ["Si", 0.0236, 0.2184, 0.9936], ["Ge", 0.2525, 0.0205, 0.0084], ["Si", 0.0335, 0.7234, 0.994], ["Ge", 0.2674, 0.472, 0.0009], ["Si", 0.477, 0.2676, 0.0063], ["Ge", 0.7385, 0.9959, 0.9981], ["Si", 0.5252, 0.7363, 0.9959], ["Ge", 0.7328, 0.5196, 0.0039], ["O", 0.5084, 0.8674, 0.5867], ["Hf", 0.4954, 0.6716, 0.7698], ["Hf", 0.1402, 0.8121, 0.5975], ["O", 0.225, 0.6747, 0.4753], ["Hf", 0.2279, 0.4929, 0.7331], ["Hf", 0.1416, 0.0184, 0.9177], ["O", 0.5589, 0.6867, 0.5335], ["O", 0.7777, 0.8511, 0.5661], ["O", 0.791, 0.6415, 0.631], ["Hf", 0.3943, 0.5281, 0.8607], ["Si", 0.6965, 0.4772, 0.9048], ["O", 0.114, 0.5031, 0.7878], ["O", 0.2437, 0.6795, 0.7458], ["O", 0.6494, 0.4413, 0.64], ["O", 0.2717, 0.3821, 0.8681], ["O", 0.9702, 0.6978, 0.835], ["O", 0.7939, 0.5376, 0.8723], ["O", 0.5043, 0.4027, 0.5567], ["O", 0.7672, 0.8004, 0.9071], ["Hf", 0.494, 0.0329, 0.9292], ["Hf", 0.0239, 0.0417, 0.6627], ["O", 0.0701, 0.9743, 0.6061], ["Hf", 0.7562, 0.4483, 0.7516], ["Hf", 0.4614, 0.8478, 0.6517], ["O", 0.8637, 0.9229, 0.7983], ["O", 0.1116, 0.5767, 0.6877], ["O", 0.4938, 0.1777, 0.7964], ["O", 0.7623, 0.472, 0.951], ["O", 0.0414, 0.7838, 0.5384], ["O", 0.3947, 0.517, 0.7776], ["Si", 0.7632, 0.4971, 0.6149], ["O", 0.2689, 0.789, 0.6503], ["O", 0.2715, 0.2983, 0.7831], ["O", 0.3356, 0.5986, 0.9153], ["Hf", 0.0694, 0.2988, 0.7813], ["O", 0.0112, 0.3397, 0.8432], ["Hf", 0.1189, 0.6917, 0.7973], ["O", 0.4725, 0.3652, 0.8343], ["O", 0.8828, 0.3836, 0.4475], ["O", 0.9992, 0.265, 0.9453], ["Hf", 0.8897, 0.8563, 0.5191], ["O", 0.9395, 0.9996, 0.4861], ["O", 0.3628, 0.4307, 0.694], ["O", 0.3781, 0.0107, 0.6431], ["Hf", 0.1777, 0.6744, 0.9116], ["O", 0.1575, 0.6541, 0.9778], ["O", 0.0701, 0.5323, 0.8933], ["Hf", 0.5087, 0.5258, 0.67], ["O", 0.4025, 0.3835, 0.9899], ["O", 0.4571, 0.4831, 0.4771], ["O", 0.5124, 0.6605, 0.6262], ["O", 0.634, 0.6057, 0.4504], ["O", 0.4777, 0.9042, 0.8774], ["O", 0.6669, 0.3255, 0.7886], ["O", 0.5863, 0.4411, 0.723], ["Si", 0.7258, 0.9623, 0.8126], ["Hf", 0.3407, 0.3409, 0.548], ["O", 0.8532, 0.8892, 0.9814], ["Hf", 0.4704, 0.339, 0.7619], ["O", 0.1597, 0.1565, 0.669], ["O", 0.0785, 0.6297, 0.5951], ["O", 0.4759, 0.1565, 0.881], ["O", 0.6749, 0.339, 0.8903], ["Hf", 0.9476, 0.5136, 0.8452], ["Hf", 0.1211, 0.3496, 0.904], ["O", 0.6511, 0.9964, 0.768], ["O", 0.8742, 0.5441, 0.7866], ["O", 0.4716, 0.6937, 0.8392], ["Hf", 0.8185, 0.7235, 0.7885], ["O", 0.5139, 0.9662, 0.4969], ["O", 0.1209, 0.1017, 0.9811], ["O", 0.1901, 0.1622, 0.8841], ["O", 0.1254, 0.1238, 0.4562], ["Hf", 0.462, 0.0276, 0.7599], ["O", 0.5031, 0.1736, 0.9687], ["Hf", 0.3367, 0.2175, 0.8405], ["O", 0.6622, 0.6085, 0.7807], ["Hf", 0.3317, 0.1718, 0.6591], ["Hf", 0.3337, 0.8601, 0.8366], ["O", 0.8919, 0.9832, 0.7096], ["Hf", 0.023, 0.9572, 0.7653], ["Hf", 0.1517, 0.7687, 0.699], ["O", 0.4858, 0.6797, 0.7062], ["O", 0.2458, 0.6692, 0.8446], ["O", 0.1298, 0.9468, 0.7116], ["O", 0.6272, 0.6337, 0.9883], ["O", 0.8029, 0.7547, 0.4788], ["O", 0.689, 0.3471, 0.4896], ["O", 0.4262, 0.847, 0.7787], ["O", 0.2944, 0.2545, 0.4935], ["O", 0.0614, 0.1232, 0.7828], ["O", 0.5751, 0.5645, 0.8967], ["Hf", 0.6043, 0.491, 0.5179], ["O", 0.8997, 0.3112, 0.7483], ["O", 0.3657, 0.8519, 0.4577], ["Hf", 0.6595, 0.7371, 0.5919], ["O", 0.512, 0.8026, 0.9489], ["O", 0.2765, 0.7772, 0.5551], ["O", 0.6835, 0.8233, 0.8275], ["O", 0.2086, 0.8609, 0.8941], ["O", 0.7248, 0.54, 0.5665], ["O", 0.3337, 0.0346, 0.8156], ["Si", 0.8834, 0.8566, 0.9317], ["Hf", 0.5942, 0.7596, 0.8886], ["O", 0.3317, 0.2613, 0.6043], ["O", 0.6595, 0.8507, 0.6488], ["O", 0.0009, 0.7608, 0.7514], ["O", 0.8573, 0.4936, 0.6985], ["O", 0.7519, 0.7723, 0.7325], ["O", 0.1585, 0.8725, 0.8027], ["O", 0.5221, 0.9415, 0.7055], ["O", 0.1994, 0.4192, 0.9526], ["O", 0.9691, 0.9644, 0.9114], ["O", 0.9888, 0.7498, 0.9428], ["O", 0.1138, 0.3519, 0.7185], ["Hf", 0.9547, 0.3396, 0.6865], ["O", 0.4261, 0.1823, 0.7193], ["Hf", 0.6211, 0.2349, 0.8439], ["Hf", 0.4413, 0.8221, 0.5314], ["Hf", 0.7158, 0.9192, 0.7046], ["O", 0.237, 0.4808, 0.5477], ["O", 0.3128, 0.0019, 0.9539], ["O", 0.8996, 0.4367, 0.6221], ["O", 0.7111, 0.0739, 0.8446], ["Hf", 0.1392, 0.6164, 0.5267], ["O", 0.0179, 0.5402, 0.4887], ["Hf", 0.9722, 0.6083, 0.646], ["O", 0.6648, 0.0141, 0.9475], ["O", 0.9142, 0.1855, 0.6604], ["O", 0.0168, 0.7848, 0.6546]]}, "definitions": "The barrier for holes is the channel's valence edge less the insulator's, and that for electrons is the insulator's conduction edge less the channel's. By our own rule, the glass's valence edge passes over one filled level for every 20 anions, which in oxides usually puts it 0.2 to 0.7 eV under the highest, and with nitrogen can put it further. Its conduction edge passes over up to as many empty levels that are spread over fewer than ten atoms.", "run_times": ["r²SCAN and HSE06 on the channel's crystal in our DFT code (8 atoms): 120 s on 16 vCPUs (Intel Xeon).", "melt, quench and vibrations of the glass with PET-MAD, 6 runs (99 atoms): 1,576 to 2,757 s each on 4 vCPUs (AMD EPYC).", "r²SCAN relaxation of the glass in our DFT code, 6 runs (99 atoms): 158 to 299 s each on 16 vCPUs (AMD EPYC, Intel Xeon).", "levels of the glass in our DFT code, once with HSE06 and twice with dielectric-dependent PBE0, 6 runs (99 atoms): 419 to 753 s each on 16 vCPUs (AMD EPYC, Intel Xeon).", "melt and quench of the insulator on the channel with PET-MAD, 10 runs (218 atoms): 478 to 1,137 s each on 16 vCPUs (AMD EPYC, Intel Xeon).", "r²SCAN relaxation of the stack in our DFT code, 10 runs (218 atoms): 146 to 485 s each on 16 vCPUs (AMD EPYC, Intel Xeon)."]}